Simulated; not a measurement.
{"formula": "Pd3AgB", "space_group": "Amm2", "property": "optical response and colour of a metal", "method": {"name": "r²SCAN", "program": "dft", "known_error": "In our tests on 21 metals, its reflectance near 633 nm missed the measured one by 4 percentage points in the median, but by 19 to 28 in copper, TiN and AuAl₂, and in an earlier test by 38 in VN."}, "notes": ["The spectrum is that of independent particles, without local fields or spin–orbit coupling. The free electrons' damping isn't calculated, but taken as 0.1 eV. The transitions between bands are smeared by 0.1 eV, and their lifetimes, which would smooth peaks and dips, are left out.", "A reflectance is a flat surface's at normal incidence, and the colour is that of its mirror reflection in daylight. They and ε are means over polarisations. The film is free-standing and has that mean ε, and the sunlight is AM1.5G. The sphere is far smaller than the wavelength, and a value for a range is a mean over photon energy.", "r²SCAN puts the filled d bands of Ag too high, so any transitions from them begin too low, in a true metal by some tenths of an eV.", "The lowest plasmon is taken as the first energy at which ε₁ rises through zero with an ε₂ under 2, or under 5 if that zero is sharp."], "values": {"unscreened_plasma_energy_of_free_electrons_eV": 5.75, "least_unscreened_plasma_energy_over_polarisations_eV": 5.46, "polarisation_of_plasmon_and_onset": "none, as they are those of the mean ε", "lowest_plasmon_eV": null, "interband_onset_eV": null, "reflectance_percent": {"450 nm": 48, "550 nm": 53, "633 nm": 57, "650 nm": 58}, "permittivity_at_633_nm": {"ε1": -5.4, "ε2": 14}, "interband_ε2": {"0.5 eV": 40, "0.75 eV": 28, "1 eV": 18, "1.25 eV": 19, "1.5 eV": 19, "2 eV": 14, "3 eV": 8.9, "5 eV": 5.9}, "plasmonic_quality_−ε1/ε2_at_633_nm": 0.38, "colour_CIELAB": {"L*": 78, "a*": -1, "b*": 6, "C*": 6}, "sunlight_absorbed_by_an_opaque_piece_percent": 39, "daylight_through_a_10_nm_film_percent": 33, "width_of_hyperbolic_range_eV": 0.0, "absorption_of_a_small_sphere_in_water_um2_per_um3": {"400 to 700 nm": 23, "700 to 1350 nm": 6.7}, "mean_interband_ε2_from_800_to_2500_nm": 23}, "structure": {"cell": {"a": 2.997, "b": 5.697, "c": 8.304}, "sites": [["Pd", "2a", 0, 0, 0], ["Pd", "4e", 0.5, 0.2502, 0.2321], ["Ag", "2a", 0, 0, 0.4716], ["B", "2a", 0, 0, 0.7602]], "relaxed_in": "r²SCAN", "starting_structure": "a calculated one from the Alexandria database"}, "ground_state": {"method": "r²SCAN", "program": "dft", "energy_above_hull_meV_per_atom": 53, "magnetic_order": "none"}, "notes_on_the_results": {"notes": ["The free electrons' plasma energy is 5.75 eV (5.8 along a, 5.5 along b and 5.9 along c). The mean ε₁ first rises through zero at 4.17 eV, but with an ε₂ of 6.4 that is too damped to count as a plasmon. The mean ε has no plasmon up to 24 eV.", "The mean ε₂ of the transitions between bands is already over 1 at 0.3 eV, the lowest energy that is looked at, so no onset is given.", "At 633 nm, by axis, ε is −1.1 + 13i along a, −9.4 + 16i along b and −5.9 + 14i along c. Depending on the polarisation, it reflects 48% along a, 64% along b and 58% along c, a contrast of 16 points.", "The absorption of a small sphere of it in water has no strong, clear peak between 0.5 and 5 eV, but rises to 59 μm² per μm³ by 5 eV. The sphere's plasmon needs ε₁ near −3.5 and a small ε₂.", "From 5.32 eV to 7.97 eV, ε₁ is negative for one polarisation and positive for another, and that is the widest of several such stretches. But to count as hyperbolic it has to be larger in size than ε₂ in both, and no such range is 0.05 eV wide. Within that stretch it comes nearest at 6.69 eV, where ε is −0.88 + 3.9i along a, 1.1 + 4.9i along b and −0.87 + 4.8i along c."]}, "run_times": {"this_property": ["r²SCAN single point with independent-particle optics (5 atoms, 864 k-points, 432-point k-mesh for the optics, 77 bands, k·p interpolation between the k-points): 61 s on 4 vCPUs (AMD EPYC)."]}}